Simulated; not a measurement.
{"formula": "RaSr2(PO4)2", "space_group": "R-3m", "property": "electric field gradients and quadrupole couplings", "method": {"name": "r²SCAN", "program": "dft", "known_error": "In our tests on 74 crystals, 83 quadrupole couplings of various elements lay typically 10% from the measured ones, and within 25% four times in five, though small ones can be far off."}, "notes": ["The gradients are for atoms at rest. Vzz is the tensor's principal value of largest size. A coupling is the size of eQVzz/h, for the isotope's tabulated quadrupole moment Q (Stone, IAEA, INDC(NDS)-0833, 2021). A site's number counts its element's sites in the structure's order.", "We haven't compared a gradient at Ra with measurement, so the known error doesn't cover it.", "The values leave out spin–orbit coupling.", "The remaining notes are on the crystal's structure and ground state.", "Nearly all the compounds of Ra from which the hull is built are copies of like elements' compounds, so a missing competing phase is likelier than usual.", "The gap in r²SCAN is typically 20 to 30% too narrow, by our tests."], "values": {"sites": {"Ra": {"Vzz_1e21_V_per_m2": -42.3, "asymmetry": 0.0}, "Sr": {"Vzz_1e21_V_per_m2": 0.0}, "P": {"Vzz_1e21_V_per_m2": -0.79, "asymmetry": 0.0}, "O1": {"Vzz_1e21_V_per_m2": 8.77, "asymmetry": 0.0, "Vzz_axis": "along c (towards a neighbouring P)", "isotope": "17O", "quadrupole_coupling_size_MHz": 5.43, "highest_NQR_line_MHz": 1.63}, "O2": {"Vzz_1e21_V_per_m2": 8.1, "asymmetry": 0.53, "Vzz_axis": "towards a neighbouring P", "isotope": "17O", "quadrupole_coupling_size_MHz": 5.01, "highest_NQR_line_MHz": 1.43}}}, "structure": {"cell": {"a": 5.481, "c": 20.539}, "sites": [["Ra", "3a", 0, 0, 0], ["Sr", "6c", 0, 0, 0.2082], ["P", "6c", 0, 0, 0.412], ["O", "6c", 0, 0, 0.3369], ["O", "18h", 0.1531, 0.8469, 0.562]], "relaxed_in": "r²SCAN", "starting_structure": "a guess, made by putting other elements into another crystal's structure, with its cell estimated from like compounds, by learned potentials and a fit to DFT's volumes"}, "ground_state": {"method": "r²SCAN", "program": "dft", "energy_above_hull_meV_per_atom": 29, "magnetic_order": "none"}, "notes_on_the_results": {"notes": ["By Löwdin's projections, O1's p orbital along the axis of Vzz holds 1.55 electrons, and the two across it 1.76 each on average; O2's p orbital along the axis of Vzz holds 1.55 electrons, and the two across it 1.76 each on average. These counts move charge from anions to cations, so they compare only between sites with like neighbours, and to about 0.03 electron. In our tests such counts followed large changes of a gradient, but not always those of about 10%.", "At Sr, Vzz is under 0.005 in size, and is counted as zero."]}, "run_times": {"this_property": ["r²SCAN single point with electric field gradients (13 atoms, 245 k-points): 18 s on 4 vCPUs (Intel Xeon).", "r²SCAN single point (13 atoms, 245 k-points): 26 s on 4 vCPUs (Intel Xeon).", "Together these used 2.9 vCPU-minutes."]}}